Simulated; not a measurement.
{"formula": "La4Sn2C", "space_group": "I4/mmm", "property": "band gap", "method": {"name": "HSE06, without phonons or spin–orbit coupling, but for the values that name the coupling", "program": "dft", "known_error": "In our tests HSE06 closed several narrow gaps, of up to 0.3 eV, and an optical one of 0.75 eV. A zero can also be false where the real crystal has a lower symmetry."}, "values": {"band_gap_eV": 0.0, "band_gap_with_spin_orbit_eV": 0.0}, "structure": {"cell": {"a": 5.116, "c": 16.966}, "sites": [["La", "4c", 0, 0.5, 0], ["La", "4e", 0, 0, 0.1643], ["Sn", "4e", 0, 0, 0.361], ["C", "2a", 0, 0, 0]], "relaxed_in": "r²SCAN", "starting_structure": "a calculated one from the Alexandria database"}, "ground_state": {"method": "r²SCAN", "program": "dft", "energy_above_hull_meV_per_atom": 45, "band_gap_eV": 0.0, "band_gap_with_spin_orbit_eV": 0.0, "magnetic_order": "none"}, "notes_on_the_results": {"notes": ["The valence and conduction bands overlap, by at least 0.30 eV.", "When HSE06 is made self-consistent with spin–orbit coupling, any gap is still under 0.05 eV."]}, "run_times": {"this_property": ["HSE06 single point with band energies (7 atoms, 64 k-points, bands at 6 k-points): 26 s on 16 vCPUs (AMD EPYC).", "HSE06+SOC single point with band energies (7 atoms, 64 k-points, bands at 2 k-points): 2.2 min on 16 vCPUs (AMD EPYC).", "Together these used 42 vCPU-minutes."]}}